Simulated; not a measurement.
{"formula": "Tl2CaMnI6", "space_group": "R3", "property": "magnetic ground state among collinear orders", "method": {"name": "r²SCAN+U+rVV10 (U = 1.7 eV on Mn)", "program": "dft", "known_error": "On oxides and halides with a U in our tests, it told rightly whether a magnet has a net moment or is an antiferromagnet in 158 of 184, missed measured ordered moments by 0.3 μB on average, and gave an order to 10 of 11 that really have none. Its competing phases and elements may have used any of our builds. Put on one zero, their energies agreed within 0.13 meV per atom in nine of ten, but about one magnetic run in fifty ended in another state."}, "notes": ["The moments are spins alone, and a site's is that within a sphere whose radius is about 0.4 of its atom's shortest bond.", "The values with spin–orbit coupling rest on a further run, with no atom moved and the spins started along c. All the others leave it out.", "In our tests on five chlorides and bromides, the gap in r²SCAN with a U was up to 1.5 eV too narrow.", "With spin–orbit coupling a gap in r²SCAN+U+rVV10 is usually too narrow, so it needn't be nearer the real one than the gap without."], "caution": "Some of these results are doubtful; see the notes after them.", "values": {"magnetic_order": "antiferromagnetic", "kind_of_order_is_decided_in_this_method": true, "net_moment_μB_per_formula_unit": 0.0, "site_moments_μB": {"Mn": [4.62, -4.62]}, "with_spin_orbit": {"sizes_of_spin_moments_μB": {"Mn": 4.62}}, "without_it_on_the_same_k_points": {"sizes_of_spin_moments_μB": {"Mn": 4.62}}, "list_of_orders": [{"order": "the ground state's order (spins opposed in all of the Mn–Mn pairs at 8.21 Å)", "energy_meV_per_magnetic_atom": -1.1}, {"order": "spins opposed in 1/3 of the Mn–Mn pairs at 8.21 Å", "energy_meV_per_magnetic_atom": -0.9}, {"order": "spins opposed in 2/3 of the Mn–Mn pairs at 8.21 Å", "energy_meV_per_magnetic_atom": -0.6}, {"order": "parallel spins", "energy_meV_per_magnetic_atom": 0}]}, "structure": {"cell": {"a": 8.247, "c": 20.067}, "sites": [["Tl", "3a", 0, 0, 0], ["Tl", "3a", 0, 0, 0.4982], ["Ca", "3a", 0, 0, 0.2166], ["Mn", "3a", 0, 0, 0.716], ["I", "9b", 0.0085, 0.4158, 0.4609], ["I", "9b", 0.0854, 0.7337, 0.2973]], "relaxed_in": "r²SCAN+U+rVV10 (U = 1.7 eV on Mn)", "starting_structure": "a calculated one from the Alexandria database"}, "ground_state": {"method": "r²SCAN+U+rVV10", "program": "dft", "energy_above_hull_meV_per_atom": 61}, "notes_on_the_results": {"notes": ["By their coarse meshes of k-points, the list's energies can be several meV off.", "Spins are opposed in all of the Mn–Mn pairs at 8.21 Å and in none at 8.25 Å. The spins form alternating (001) layers, 6.7 Å apart. With its spins parallel, the net moment is 5.00 μB per formula unit, which counts the spin outside the spheres too. The spins lie 8.2 Å or more apart and hardly couple, so they would be paramagnetic at all but the lowest temperatures.", "This is the lowest state found from four collinear starts. The list's distances and energies, per Mn, are from rougher runs with fewer k-points, on the structure relaxed from parallel spins. With the full k-points, and relaxed only where that promised a gain, this state lies 0.8 meV per Mn below parallel spins. Relaxing this order promised next to no gain, so its structure is the one to which the parallel start relaxed.", "The ground state's band edges weren't searched for again with spin–orbit coupling, so its gap with that may be too wide."]}}